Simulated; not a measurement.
{"formula": "K3Pm2TmSe6", "space_group": "C2/m", "property": "band gap", "method": {"name": "HSE06, without phonons or spin–orbit coupling", "program": "our DFT code", "known_error": "In our tests on six semiconductors with 4f electrons in the core, HSE06's gap was narrower than the measured one, mostly an edge of absorption, by 0.35 eV on average and by up to 0.6."}, "notes": ["Real 4f levels can lie within the gap, and absorb light below it.", "Coordinates of k are in the reciprocal axes of the conventional cell.", "The remaining notes are on the crystal's structure and ground state.", "Pm and Tm are calculated as trivalent, with their 4f electrons held in the core, so those moments and levels are left out. Their PAW files are pslibrary's, regenerated with an added f projector that was set by agreement with VASP.", "Tm's empty 4f level may really lie below the conduction band, and narrow the gap."], "values": {"band_gap_eV": 2.67, "gap_type": "indirect", "valence_top_at": "Γ", "conduction_bottom_at": "zone-boundary point k = (0, 1, 0)", "least_direct_gap_eV": 3.16, "least_direct_gap_at": "zone-boundary point k = (0.5, 0.5, −0.5)"}, "structure": {"cell": {"a": 7.32, "b": 12.683, "c": 7.945, "beta": 107.9}, "sites": [["K", "2a", 0, 0, 0], ["K", "4g", 0, 0.3313, 0], ["Pm", "4h", 0, 0.1664, 0.5], ["Tm", "2d", 0, 0.5, 0.5], ["Se", "4i", 0.2468, 0, 0.7105], ["Se", "8j", 0.2317, 0.3382, 0.7099]], "relaxed_in": "r²SCAN+rVV10", "starting_structure": "a calculated one from the Alexandria database"}, "ground_state": {"method": "r²SCAN+rVV10", "program": "our DFT code", "energy_above_hull_meV_per_atom": 4, "band_gap_eV": 2.19, "magnetic_order_without_4f_moments": "none"}, "run_times": {"this_property": ["Our DFT code, HSE06 single point with band energies (12 atoms, 30 k-points, bands at 4 k-points): 6.7 min on 16 vCPUs (AMD EPYC)."]}}